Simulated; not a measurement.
{"formula": "GeTe", "space_group": "R3m", "property": "a dopant's or impurity's charge states, levels and formation energy", "of": {"defect": "Bi on Te's site"}, "series": ["Guests on Te's site in GeTe (R3m)", "Bi on Te's site in different crystals"], "results": {"r²SCAN+rVV10": {"method": {"name": "r²SCAN+rVV10 supercell at one k-point, searched from several starting structures in PBEsol, corrected for its size, and set against HSE06's band edges, with the energies of the states that are stable or nearly so from a larger supercell of 100 atoms at four k-points", "program": "VASP 6.6.1 for the supercells and the alignment of the band edges, and our DFT code for the host's permittivities, gap in HSE06 and competing phases, with our own scripts for the search, the relaxations and the size correction", "known_error": "As it's run here, 23 levels of single acceptors were 0.20 eV from measured ones on average, or 48% of their mean depth, and mostly too deep. It gave no value for 1 more, which may be the harder ones. For impurities of all sorts it missed our pass mark in Ge, since it lacked over a fifth of the levels and it often mistook the change from one guest to another: 29 levels were 24% of the gap off on average, and mostly too high. The tests of the method as it's run here weren't blind: the calculation, and our rules for which values count, were refined after results on those cases had been seen, though nothing was fitted to them. With earlier builds and no larger supercell, a blind test missed our pass mark on 15 acceptors, whose depths were 0.20 eV from measured ones on average (75% of the mean depth), and mostly too large. Formation energies were checked only for 8 interstitial 3d metals in Si, and were 0.43 eV (16%) from measured ones on average, and mostly too low.", "formation_energies": "They are VASP's, all lowered by 0.02 eV, which is our DFT code's difference from it on single points at a charge of −1, each with its own elements. That is because VASP's PAW files here are lighter."}, "values": {"host_band_gap_in_HSE06_eV": 0.72, "stable_charges": [0, -1], "transition_levels": [{"charges": "0/-1", "rests_on": "a hydrogen-like model with r²SCAN's band mass", "above_valence_band_eV": 0.0, "below_conduction_band_eV": 0.72, "kind": "shallow acceptor"}], "formation_energy_with_fermi_level_at_valence_band_top_eV": {"0": 1.59, "-1": 1.6}, "formation_energy_with_fermi_level_in_mid_gap_eV": 1.24, "growth_for_these_energies": {"favours_the_defect": "most", "chemical_potentials_from_elements_at_0_K_eV": {"Bi": -0.68, "Te": -0.08}, "in_equilibrium_with": ["elemental Ge", "solid BiGeTe₃ (structure by analogy)"]}}, "bader_charges": {"method": "Bader's partition of r²SCAN+rVV10's density in our DFT code, on VASP's structures and spins, in units of e. They are usually much smaller than formal charges.", "by_the_cell's_charge": {"−1": {"guest": -0.12, "atom_that_it_replaces": -0.39, "nearest_neighbours": [{"element": "Ge", "count": 6, "mean_charge": 0.29, "in_the_perfect_crystal": 0.39}]}}}, "second_code": {"method": "Our DFT code repeated the stable states in r²SCAN+rVV10 as single points on VASP's structures and spins, with its own PAW files and its own energies of the elements. It then searched each for a lower electronic state, with the spin free and the atoms held. The structures, the band edges, any change in a larger supercell and any hydrogen-like estimate are taken from the first calculation, so those aren't checked.", "formation_energy_from_the_elements_in_mid_gap": {"VASP_eV": 0.65, "dft_eV": 0.64, "difference_as_percent": -2.8}, "search_by_charge": {"−1": "It found no state more than 0.05 eV lower."}}}, "HSE06": {"method": {"name": "HSE06 supercell at one k-point, with the atoms relaxed from where r²SCAN+rVV10 left them after a search in PBEsol, and corrected for its size, with r²SCAN+rVV10's changes of energy in a larger supercell of 100 atoms at four k-points", "program": "Our DFT code, after the semilocal runs in VASP 6.6.1, with our own scripts for the search, the relaxations and the size correction", "known_error": "As it's run here, 22 levels of single acceptors were 0.12 eV from measured ones on average, or 29% of their mean depth. It gave no value for 2 more, which may be the harder ones. For impurities of all sorts it missed our pass mark in Ge, since it lacked over a fifth of the levels and it often mistook the change from one guest to another: 30 levels were 24% of the gap off on average, and mostly too high. The tests of the method as it's run here weren't blind: the calculation, and our rules for which values count, were refined after results on those cases had been seen, though nothing was fitted to them."}, "values": {"host_band_gap_eV": 0.72, "stable_charges": [0, -1], "transition_levels": [{"charges": "0/-1", "rests_on": "a hydrogen-like model with r²SCAN's band mass", "above_valence_band_eV": 0.0, "below_conduction_band_eV": 0.72, "kind": "shallow acceptor"}]}}, "DD-RSH-CAM": {"method": {"name": "DD-RSH-CAM supercell at one k-point, with the atoms relaxed from where r²SCAN+rVV10 left them after a search in PBEsol, and corrected for its size, with r²SCAN+rVV10's changes of energy in a larger supercell of 100 atoms at four k-points", "program": "Our DFT code, after the semilocal runs in VASP 6.6.1, with our own scripts for the search, the relaxations and the size correction", "known_error": "As it's run here, 20 levels of single acceptors were 0.53 eV from measured ones on average, or 122% of their mean depth, and mostly too deep. We count that as a miss. It gave no value for 4 more, which may be the harder ones. For impurities of all sorts it missed our pass mark in Ge, since it lacked over a fifth of the levels and it often mistook the change from one guest to another: 30 levels were 23% of the gap off on average, and mostly too high. The tests of the method as it's run here weren't blind: the calculation, and our rules for which values count, were refined after results on those cases had been seen, though nothing was fitted to them."}, "values": {"host_band_gap_eV": 0.54, "stable_charges": [0, -1], "transition_levels": [{"charges": "0/-1", "rests_on": "a hydrogen-like model with r²SCAN's band mass", "above_valence_band_eV": 0.0, "below_conduction_band_eV": 0.54, "kind": "shallow acceptor"}]}}}, "agreement": "The functionals r²SCAN+rVV10, HSE06 and DD-RSH-CAM agree that this defect can turn negative (an acceptor level), and that it is stable at a charge of 0 and −1. A level counts here however deep it is, and needn't dope the crystal. The one level that can be compared is (0/−1): r²SCAN+rVV10, HSE06 and DD-RSH-CAM make it shallow by the same hydrogen-like model, and differ by under 1% of the gap. These results aren't independent: the hybrids start from r²SCAN+rVV10's structures and spins, or from each other's, and try no other charge, and r²SCAN+rVV10 takes HSE06's band edges.", "formation_energy_from_the_elements_in_mid_gap": {"about": "The guest comes from its element at 0 K, and any atom that it replaces returns to its own, so no compound limits their chemical potentials. The Fermi level is in the middle of HSE06's gap, and each method has its own lowest charge there. The elements have r²SCAN's structures and magnetic orders in each method, but for weak moments and moves worth under 0.05 eV, and any change that r²SCAN found in a larger supercell is added in each. Unless it's noted otherwise, the r²SCAN and rev-vdW-DF2 values are VASP's, shifted by our DFT code's difference from it on single points in r²SCAN. The HSE06 value comes from the same code and supercells as its levels, with no dispersion forces. The rev-vdW-DF2 value comes from single points in VASP on r²SCAN's structures and spins, at each charge within 0.5 eV of the lowest in r²SCAN. HSE06's and rev-vdW-DF2's formation energies haven't been checked against measurements.", "r²SCAN+rVV10": {"program": "VASP, shifted towards our DFT code", "charge": -1, "energy_eV": 0.64}, "HSE06": {"program": "our DFT code", "charge": -1, "energy_eV": 0.68, "by_charge_with_fermi_level_at_valence_band_top_eV": {"−1": 1.04}}, "rev-vdW-DF2": {"program": "VASP, shifted towards our DFT code", "charge": -1, "energy_eV": 0.64}, "agreement": {"on_the_sign": "they agree", "spread_eV": 0.04, "spread_as_percent_of_the_mean_size": 6}}, "explaining_quantities": {"about": "These are for the first supercell, and the charges that came out stable, except those whose energy is only an estimate. Each functional relaxes from the last one's structure, and stops once it's predicted to gain under 8 meV more (16 in r²SCAN, after its first step), so distances may be a few hundredths of an Å off its own minimum, or still the last one's. One k-point can split bonds that should be equal, by as much as 6% for a soft centre in a narrow gap, and so a splitting of that size doesn't show a real distortion. A guest's move off its site may be false too. Orbitals are Kohn–Sham ones at the supercell's one k-point, which misses the band edges, and count from that functional's own valence-band top with no correction for the cell's charge, so they aren't transition levels. The nearest atoms needn't all be bonded.", "host_band_edges_on_r²SCAN+rVV10's_structure_with_the_mean_potentials_aligned": {"r²SCAN+rVV10": {"valence_band_top_eV": 0.0, "conduction_band_bottom_eV": 0.52}, "HSE06": {"valence_band_top_eV": -0.11, "conduction_band_bottom_eV": 0.61}}, "host_static_permittivity_in_r²SCAN_principal_values": [39.2, 105.8, 105.8], "r²SCAN+rVV10": {"moments_and_shares": "within VASP's atomic spheres", "nearest_atoms_of_the_replaced_atom_Å": {"Ge": [2.8, 2.86, 2.86, 3.17, 3.18, 3.23]}, "by_charge": {"-1": {"no_atom_moved_in_this_functional": true, "nearest_atoms_Å": {"Ge": [2.81, 2.86, 2.86, 3.09, 3.1, 3.13]}, "guest_off_its_site_Å": 0.08, "largest_move_of_a_host_atom_Å": 0.05, "the_cell's_moment_μB": 0, "highest_filled_orbital": {"eV": -0.3, "percent_on_the_guest": 11}, "lowest_empty_orbital": {"eV": 0.88, "percent_on_the_guest": 1}}}}, "HSE06": {"moments_and_shares": "Hirshfeld's and Voronoi's, in our DFT code", "nearest_atoms_of_the_replaced_atom_Å": {"Ge": [2.8, 2.86, 2.86, 3.18, 3.18, 3.23]}, "by_charge": {"-1": {"no_atom_moved_in_this_functional": true, "nearest_atoms_Å": {"Ge": [2.81, 2.85, 2.86, 3.1, 3.11, 3.13]}, "guest_off_its_site_Å": 0.08, "largest_move_of_a_host_atom_Å": 0.05, "the_cell's_moment_μB": 0, "highest_filled_orbital": {"eV": -0.36, "percent_on_the_guest": 9}, "lowest_empty_orbital": {"eV": 1.13, "percent_on_the_guest": 1}}}}, "DD-RSH-CAM": {"moments_and_shares": "Hirshfeld's and Voronoi's, in our DFT code", "nearest_atoms_of_the_replaced_atom_Å": {"Ge": [2.81, 2.87, 2.87, 3.17, 3.17, 3.22]}, "by_charge": {"-1": {"no_atom_moved_in_this_functional": true, "nearest_atoms_Å": {"Ge": [2.82, 2.87, 2.87, 3.08, 3.09, 3.12]}, "guest_off_its_site_Å": 0.08, "largest_move_of_a_host_atom_Å": 0.05, "the_cell's_moment_μB": 0, "highest_filled_orbital": {"eV": -0.36, "percent_on_the_guest": 8}, "lowest_empty_orbital": {"eV": 0.91, "percent_on_the_guest": 0}}}}}, "structure": {"host": {"relaxed_in": "r²SCAN+rVV10", "relaxed_by": "our DFT code", "cell": {"a": 4.171, "c": 10.808}, "sites": [["Ge", "3a", 0, 0, 0], ["Te", "3a", 0, 0, 0.4678]], "starting_structure": "a calculated one from the Materials Project"}, "defect_in_r²SCAN+rVV10": {"supercell_vectors_Å": [[0.0, 0.0, -10.808], [10.428, 6.021, -3.603], [0.0, -12.042, -3.603]], "the_16_nearest_atoms_from_the_guest_by_charge_Å": {"-1": [["Ge", 2.03, 1.18, -1.55], ["Ge", -0.02, -2.4, -1.56], ["Ge", -2.09, 1.19, -1.56], ["Ge", 2.02, -1.19, 2.0], ["Ge", -0.02, 2.37, 2.0], ["Ge", -2.08, -1.19, 2.01], ["Te", -2.07, -3.61, -0.06], ["Te", -4.16, 0.01, -0.07], ["Te", 2.1, -3.6, -0.08], ["Te", -2.07, 3.63, -0.08], ["Te", 2.1, 3.63, -0.07], ["Te", 4.19, 0.0, -0.07], ["Te", 0.02, -2.4, 3.53], ["Te", -2.07, 1.22, 3.53], ["Te", 2.1, 1.21, 3.53], ["Te", -2.06, -1.19, -3.67]]}}}, "notes": {"on all the methods": ["Charges from +1 to −1 were calculated, in a supercell of 50 atoms whose images lie 10.8 Å apart. There, at one mean-value k-point, away from Γ, VASP relaxed 29 defect structures with PBEsol, and then, with r²SCAN+rVV10, the best at each charge that the defect held. A relaxation stops, often at its first step in the second functional, once it is predicted to gain under 4 meV more in the first or 8 meV in the second (16 after its first step), and that gain is counted. One that runs out of steps may have up to 50 meV left. The size correction (after Kumagai and Oba) uses a static permittivity of 39 to 106 by axis. Of the structures in PBEsol, 16 began from random distortions, at charges of 0 and −1. Where PBEsol left other forms near the best there, the lowest few were relaxed in r²SCAN+rVV10 too. That stage found no clearly lower state that is counted.", "Spin–orbit coupling is left out, and could move a level in the 6p shell of Bi by half an eV or more, though hardly one in its 6s shell.", "Only the nearest neighbours are listed, so longer bonds may be left out.", "Every value leaves out spin–orbit coupling, which in r²SCAN+rVV10 narrows the host's gap by 0.10 eV (20%).", "The host was relaxed with its symmetry kept. On a coarser k-mesh that both codes took, VASP's gap with the supercell's PAW files differs from our DFT code's in HSE06 by −0.020 eV (−2.7%), and in DD-RSH-CAM by +0.030 eV (+5.5%).", "DD-RSH-CAM's share of exact exchange comes from the electronic permittivity in r²SCAN, and wasn't made self-consistent. Fitted to the screening in the random-phase approximation on r²SCAN's bands, its inverse range is 1.21 Å⁻¹.", "The search can still miss a lower structure. In 91 settled defects of a random sample, twelve further random starting structures at each charge that they held lowered the least energy at some Fermi level by over 0.1 eV in 11, in r²SCAN's first supercell. The median of those falls was 0.4 eV (17% of the gap), and the largest 1.9 eV. Counting unstable charges too, 27 of 424 states fell by over 0.1 eV. This record's values include no such further random structures.", "To scale any error here, 0.1 eV is 14% of this crystal's gap in HSE06. The tests and other runs of ours that the methods' notes cite mostly used earlier builds of the programs."], "on r²SCAN+rVV10": ["Aligned by the mean electrostatic potential, HSE06's valence-band top lies 0.11 eV below r²SCAN+rVV10's, and its conduction-band bottom 0.09 eV above r²SCAN+rVV10's, whose gap is 0.52 eV with the supercell's settings. Unless it is said below, a deep level stays put while those edges move, so its depth changes by that edge's shift.", "With r²SCAN+rVV10, VASP also relaxed the states that are stable or nearly so in a larger supercell, of 100 atoms whose images lie 14.0 Å apart, and corrected them likewise. That changed their energies by +0.06 eV at 0 and +0.05 eV at −1. In that cell they and the perfect crystal were last relaxed with four k-points in place of one, which by itself changed their energies by up to 0.01 eV, except that a state with a trapped or a widely spread carrier kept one, and takes that change from a state without it. One k-point had distorted the perfect crystal there, by 0.06 Å (root mean square), which the four undid. The first supercell keeps such a distortion, of 0.04 Å in r²SCAN+rVV10, so its structures are less sure. The results include those changes, while the structures are the first cell's. Any other charge takes the change of the nearest one that was repeated. Counting from the valence-band top, the first cell alone gave (0/−1) shallow, under 0.01 eV from the valence-band top by a hydrogen-like model.", "The level (0/−1) is shallow: no deeper state of its hole was found by a search that began in PBEsol, and a hydrogen-like model with a calculated band mass of 0.18 free-electron masses binds it by under 0.01 eV.", "At a charge of −1, it has 6 Ge at 2.81 to 3.13 Å, where Te had 6 Ge at 2.81 to 3.23 Å.", "With the Fermi level at the valence-band top, the formation energy is 2.13 eV at a charge of +1. By these runs that charge is never stable, and in a larger cell the defect may not keep it.", "The chemical potentials rest on energies at 0 K in r²SCAN+rVV10, by our DFT code, of the elements, the host and any competing phases, each relaxed within its symmetry and searched for lower magnetic states in small cells. Those phases were picked from lists of known and predicted crystals by earlier calculations and learned potentials' estimates, so one may have been missed. Unmeasured cells that seem to be only the host with a little of the guest weren't counted.", "The potentials depend on a compound of which our lists have no measured structure. If it isn't really so stable, the defect would usually cost less."], "on HSE06": ["Our DFT code then relaxed the perfect cell and three of the defect's structures in HSE06, on the same lattice but without dispersion forces. The perfect cell's atoms moved by up to 0.01 Å, which gained 0.01 eV, and the defect's structures were given the same moves beforehand. The valence-band top and the gap of 0.72 eV are HSE06's by our DFT code for the crystal's own cell, whose atoms were relaxed likewise, but on a k-mesh and with its symmetry kept. That hardly changed the gap.", "At each structure's end our DFT code searched for a lower electronic state, with the net spin free. The atoms were held in that search, so it can miss a state that is lower only once they have moved. For the states that count it found none more than 0.03 eV lower.", "With r²SCAN+rVV10, VASP also relaxed the states that are stable or nearly so in a larger supercell, of 100 atoms whose images lie 14.0 Å apart, and corrected them likewise. That changed their energies by +0.06 eV at 0 and +0.05 eV at −1. In that cell they and the perfect crystal were last relaxed with four k-points in place of one, which by itself changed their energies by up to 0.01 eV, except that a state with a trapped or a widely spread carrier kept one, and takes that change from a state without it. One k-point had distorted the perfect crystal there, by 0.06 Å (root mean square), which the four undid. The first supercell keeps such a distortion, of 0.04 Å in r²SCAN+rVV10, so its structures are less sure. HSE06 wasn't run in that cell, and its energies at those charges are given the same changes. Any other charge takes the change of the nearest one that was repeated.", "As the Fermi level rises through the gap, the defect's charge goes from 0 to −1. (0/−1) is shallow: no deeper state of its hole was found, and a hydrogen-like model with a calculated band mass of 0.18 free-electron masses binds it by under 0.01 eV. No positive state was found to be stable in the gap (though the crossing (+1/−1) lies only 0.23 eV inside the valence band).", "Counting from the valence-band top, the study from r²SCAN+rVV10's energies, in the same gap, has (0/−1) shallow, under 0.01 eV from the valence-band top by a hydrogen-like model.", "At a charge of −1, it has 6 Ge at 2.81 to 3.13 Å, where Te had 6 Ge at 2.81 to 3.24 Å.", "The defect's own relaxation in HSE06 gained 0.01 eV at +1, 0.00 eV at 0 and 0.00 eV at −1.", "A shallow level's depth isn't the hybrid's own, since the model takes the mass and permittivity that the study in r²SCAN used."], "on DD-RSH-CAM": ["Our DFT code then relaxed the perfect cell and three of the defect's structures in DD-RSH-CAM, on the same lattice but without dispersion forces. The perfect cell's atoms moved by up to 0.01 Å, which gained 0.01 eV, and the defect's structures were given the same moves beforehand. The valence-band top and the gap of 0.54 eV are DD-RSH-CAM's by our DFT code for the crystal's own cell, whose atoms were relaxed likewise, but on a k-mesh and with its symmetry kept. That narrowed the gap by 0.01 eV. DD-RSH-CAM's share of exact exchange falls from 100% at short range to 3% at long range, which is the inverse of the crystal's electronic permittivity, and is half way between at 0.4 Å.", "At each structure's end our DFT code searched for a lower electronic state, with the net spin free. The atoms were held in that search, so it can miss a state that is lower only once they have moved. For the states that count it found none more than 0.03 eV lower.", "With r²SCAN+rVV10, VASP also relaxed the states that are stable or nearly so in a larger supercell, of 100 atoms whose images lie 14.0 Å apart, and corrected them likewise. That changed their energies by +0.06 eV at 0 and +0.05 eV at −1. In that cell they and the perfect crystal were last relaxed with four k-points in place of one, which by itself changed their energies by up to 0.01 eV, except that a state with a trapped or a widely spread carrier kept one, and takes that change from a state without it. One k-point had distorted the perfect crystal there, by 0.06 Å (root mean square), which the four undid. The first supercell keeps such a distortion, of 0.04 Å in r²SCAN+rVV10, so its structures are less sure. DD-RSH-CAM wasn't run in that cell, and its energies at those charges are given the same changes. Any other charge takes the change of the nearest one that was repeated.", "As the Fermi level rises through the gap, the defect's charge goes from 0 to −1. (0/−1) is shallow: no deeper state of its hole was found, and a hydrogen-like model with a calculated band mass of 0.18 free-electron masses binds it by under 0.01 eV. No positive state was found to be stable in the gap (though the crossing (+1/−1) lies only 0.27 eV inside the valence band).", "Counting from the valence-band top, the study from r²SCAN+rVV10's energies, in HSE06's gap of 0.7 eV, has (0/−1) shallow, under 0.01 eV from the valence-band top by a hydrogen-like model.", "At a charge of −1, it has 6 Ge at 2.82 to 3.12 Å, where Te had 6 Ge at 2.82 to 3.22 Å.", "The defect's own relaxation in DD-RSH-CAM gained 0.00 eV at +1, 0.00 eV at 0 and 0.00 eV at −1.", "A shallow level's depth isn't the hybrid's own, since the model takes the mass and permittivity that the study in r²SCAN used."]}, "run_times": ["HSE06 single point, with a search for lower states, in our DFT code (50 atoms): 167 s on 8 vCPUs (AMD EPYC).", "HSE06 relaxation, with a search for lower states, in our DFT code (50 atoms): 144 s on 8 vCPUs (AMD EPYC).", "HSE06 band edges of the host in our DFT code (2 atoms): 6 s on 16 vCPUs (AMD EPYC).", "HSE06 relaxation of the host's own cell in our DFT code (2 atoms): 12 s on 8 vCPUs (AMD EPYC).", "HSE06 band edges of the host in our DFT code (2 atoms): 37 s on 8 vCPUs (Intel Xeon).", "HSE06 relaxation, with a search for lower states, in our DFT code, 3 runs (50 atoms): 14 to 25 s each on one H200.", "DD-RSH-CAM single point, with a search for lower states, in our DFT code (50 atoms): 220 s on 8 vCPUs (AMD EPYC).", "DD-RSH-CAM relaxation, with a search for lower states, in our DFT code (50 atoms): 124 s on 8 vCPUs (AMD EPYC).", "DD-RSH-CAM band edges of the host in our DFT code (2 atoms): 9 s on 16 vCPUs (AMD EPYC).", "DD-RSH-CAM relaxation of the host's own cell in our DFT code (2 atoms): 9 s on 8 vCPUs (AMD EPYC).", "DD-RSH-CAM band edges of the host in our DFT code (2 atoms): 42 s on 8 vCPUs (Intel Xeon).", "DD-RSH-CAM relaxation, with a search for lower states, in our DFT code, 3 runs (50 atoms): 16 to 26 s each on one H200.", "HSE06 single point of a reference in our DFT code, 2 runs (2 to 3 atoms): 16 to 22 s each on 8 vCPUs (AMD EPYC).", "r²SCAN+rVV10 single point, with a search for lower states, in our DFT code, 2 runs (50 atoms): 38 to 101 s each on 8 vCPUs (AMD EPYC, Intel Xeon).", "r²SCAN+rVV10 single point of a reference in our DFT code, 2 runs (2 to 3 atoms): 9 to 13 s each on 8 vCPUs (Intel Xeon)."]}